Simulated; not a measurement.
{"formula": "Ti3TaMn2", "space_group": "P4/mmm", "property": "Bader charges", "method": {"name": "r²SCAN, with Bader's analysis of the density", "program": "our DFT code", "known_error": "In our tests on over 100 crystals, our DFT code's and VASP's mean charges of an element differed by 0.01 e in the median, and by about 0.3 e at most, in perchlorates, where our DFT code's match a calculation with all the electrons."}, "notes": ["Sites are numbered by element in the order of the structure's list, and are given only where an element's atoms differ by 0.05 e or more.", "A Bader charge is not an oxidation state: in a salt it's usually smaller, and in an alloy it also counts how the atoms share the space.", "Our own script averages the atoms' charges, and gives any maximum of the density on a bond between two like atoms of a non-metal or metalloid to those atoms.", "Electrons between the atoms, as in an electride, count as an atom's unless the density has a maximum there.", "The values leave out spin–orbit coupling.", "The remaining notes are on the crystal's structure and ground state.", "r²SCAN can give a metal moments that are too large, or that the real one lacks, and can choose the wrong order."], "caution": "The crystal's structure or ground state is in some doubt; see the notes after the results.", "structure": {"cell": {"a": 2.999, "c": 9.843}, "sites": [["Ti", "1a", 0, 0, 0], ["Ti", "2g", 0, 0, 0.2982], ["Ta", "1d", 0.5, 0.5, 0.5], ["Mn", "2h", 0.5, 0.5, 0.154]], "relaxed_in": "r²SCAN", "starting_structure": "a calculated one from the Alexandria database"}, "values": {"mean_charges_e": {"Ti": 1.08, "Ta": -0.75, "Mn": -1.25}, "charges_of_unlike_sites_e": {"Ti1": 1.16, "Ti2": 1.05}, "mean_basin_volumes_Å3": {"Ti": 10.6, "Ta": 22.6, "Mn": 17.1}}, "ground_state": {"method": "r²SCAN", "program": "our DFT code", "energy_above_hull_meV_per_atom": 50, "magnetic_order": "ferrimagnetic", "kind_of_order_is_decided_in_this_method": false}, "notes_on_the_results": {"notes": ["The remaining notes are on the crystal's structure and ground state.", "The magnetic order is undecided, since the lowest states are too close to rank with confidence."]}, "run_times": {"this_property": ["Our DFT code, r²SCAN single point with Bader charges (6 atoms, 1,152 k-points, spin-polarised): 78 s on 4 vCPUs (AMD EPYC)."]}}